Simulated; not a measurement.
{"subject": "InGaZnO₄ with Br on 2.78% of the O sites (1.4×10²¹ cm⁻³)", "series": ["Dopants on 2.78% of the O sites of InGaZnO₄ (1.4×10²¹ cm⁻³)", "Br on O in InGaZnO₄"], "host": {"name": "InGaZnO₄", "space_group": "R3m", "conventional_vectors_ang": {"a": [-1.655, 2.867, 0.0], "b": [3.311, 0.0, 0.0], "c": [0.0, 0.0, -25.765]}, "about": "Its lattice was relaxed beforehand in our DFT code, with r²SCAN. It's a crystal with its Ga and Zn in separate layers. Real IGZO has those mixed, and in transistors is mostly amorphous.", "conduction_edge_at": "Γ", "valence_edge_at": "0.33 of the way from Γ to Z"}, "cell": {"about": "One neutral dopant in a periodic cell with the undoped lattice, so the dopants form an ordered array, all of them substitutional, with no pairs, clusters or compensating defects. It doesn't show whether so much can be dissolved, or how much of it would be active in a real sample. In particular, one neutral dopant can't form a negative DX centre by taking another's electron.", "formula": "Zn9In9Ga9O35Br", "nearest_dopants_apart_ang": 9.9, "vectors_ang": [[-4.966, 8.601, 0.0], [9.932, 0.0, 0.0], [4.966, -0.956, -8.588]]}, "structure": {"method": "r²SCAN in VASP 6.6.1 (our patched build), on a k-mesh of 3×3×3, through Γ, with our own optimiser. PBEsol first relaxed 9 starts with no symmetry in a cell of 63 atoms: the dopant on each of the 4 distinct sites, and on the best one or two, with its neighbours moved out or in, with a bond broken in either of two ways, and shaken. r²SCAN then relaxed the lowest few there, each with the symmetry that it nearly had, and the best once more with no symmetry and a bond stretched. A form with less symmetry is taken only if it's lower by about 0.03 eV. In r²SCAN, a dopant whose valence differs from the replaced atom's began with a moment, and unless one is given lost it, or was lower without it. A hybrid's own relaxation, which wasn't run, might trap a carrier that this leaves free.", "site": "O 3a, beside 1 Ga and 3 Zn", "point_group": "m", "dopant's_move_ang": 0.33, "bonds_ang": ["Zn 2.421", "Zn 2.421", "Zn 2.423", "Ga 2.536"], "the_replaced_atom's_bonds_ang": ["Ga 1.971", "Zn 1.993", "Zn 1.993", "Zn 1.993"], "atoms_near_the_dopant_ang": ["Br 0.000 0.000 0.000", "Zn -2.064 1.198 -0.410", "Zn 2.064 1.198 -0.410", "Zn 0.000 -2.386 -0.423", "Ga 0.000 -0.011 2.536", "O 0.000 -1.882 2.278", "O -1.626 0.938 2.316", "O 1.626 0.938 2.316", "O -1.695 1.002 -2.281", "O 1.695 1.002 -2.281", "O 0.000 -1.980 -2.298", "In 0.000 -0.002 -3.278", "O 3.346 -0.007 0.341", "O -3.346 -0.007 0.341", "O 1.678 -2.910 0.340", "O -1.678 -2.910 0.340", "O -1.687 2.910 0.342", "O 1.687 2.910 0.342", "Zn 0.000 3.820 -0.225", "Zn -3.306 -1.916 -0.229", "Zn 3.306 -1.916 -0.229", "Ga 1.644 -2.862 2.311", "Ga -1.644 -2.862 2.311", "Ga 3.305 0.002 2.314", "Ga -3.305 0.002 2.314", "Ga -1.651 2.864 2.315", "Ga 1.651 2.864 2.315"], "other_forms": [{"energy_over_it_eV": 0.64, "site": "O 3a, beside 1 Zn and 3 In", "point_group": "m", "dopant's_move_ang": 0.27, "bonds_ang": ["Zn 2.271", "In 2.608", "In 2.608", "In 2.616"]}], "notes": ["This cell's shape keeps only a mirror of the crystal's symmetry."]}, "lattice_strain": {"method": "r²SCAN in VASP 6.6.1 (our patched build): the doped cell's stress, less the undoped cell's and corrected for the plane waves' cutoff and the forces left on its atoms, over the host's stiffness. This is the strain that would free the cell, to first order, averaged over the dopant's orientations. It includes the free carriers' own effect. The bands below are at the undoped lattice, and the gap's further change is the undoped host's under this strain, in r²SCAN.", "known_error": "Against measured lattices, for 17 dopants in Si, Ge, diamond, GaAs, GaSb and two oxides, the median error in the strain over the dopants' density was 0.25 Å³, or 9%, with every sign right, which passed our check. In those oxides, Nb's in SrTiO₃ was 1% too large, and Sn's in In₂O₃ 37% too small. It has no layered host.", "mean_linear_strain_percent": 0.873, "by_axis_percent": {"across c": 0.458, "along c": 1.705}, "linear_strain_over_the_dopants'_density_ang3": 6.41, "gap's_further_change_eV": -0.122}, "bands": {"method": "Each method is a self-consistent run in VASP 6.6.1 (our patched build) on the structure above, with a Gaussian smearing of 0.08 eV and no spin–orbit coupling. Our own script unfolds its orbitals by projecting them on the host's Bloch states. A doped cell's band edge is where most of the weight of the host's edge state has gone, so the dopant's own states may lie in the gap beyond it. Where the dopant splits degenerate states, an edge or valley is the mean of those that fold onto one k-point of the cell. Changes are from the same cell with no dopant, and an edge's own shift is against the mean potential at the cores of the host's atoms beyond the dopant's neighbours. A share on an atom is that of the weight within all the atoms' spheres. Carriers count as free where over half of their orbital (or 35%, if that gives a whole number of them) lies on the host's few states nearest the edge, or nearly all on its nearest dozen, and the edge itself holds some. Two filled orbitals that share one such state evenly count as one. The plane waves reach 430 eV, with the PAW files Br_GW, Ga_d_GW, In_d_GW, O_GW and Zn_GW. The undoped host's Fermi surface for that many carriers comes from fine k-meshes of its primitive cell, in the same method, at 0 K, and gives the rigid bands' values. The unfolded band's shift and slope at one pair of k-points then give the values with the dopant, and those with the same carriers in a uniform background in its place. Those points lie away from the array's Bragg planes, on HSE06's surface for the nearest of 0.5, 1, 2 or 3 carriers in the cell. An ordered array also slows an orbital just by mixing in the host's states that it folds nearby, as a random alloy wouldn't. So the slope is divided by that which the same mixture of up to 14 of the nearest would have in the rigid bands. The Fermi level and the edges keep the array's repulsion between those states, except among nearly level ones, whose mean is taken. The optical mass is ne²/ε₀ωp², with ωp unscreened, so a measured plasma edge lies lower by about √ε∞. It has no enhancement by phonons. None of these functionals has the carriers' dynamical screening, which narrows a real doped crystal's gap, and only the hybrid has part of their exchange. The absorption edge is the lowest vertical transition that the carriers don't block, whether or not it's allowed, with no excitons or band tails. The band that holds no carriers is taken to shift as its edge does. The array folds host states near the conduction edge onto each other, and the dopant's self-consistent potential mixes them. The scattering potential is the root-mean-square matrix element between those that first become nearly level, about 1.51 eV from the edge and 0.73 Å⁻¹ apart, times the cell's volume. Where a second band is nearly level at the same wavevector, the mean includes the element with it too, which may be zero by symmetry. In the Born approximation the rate of scattering between them goes as its square. It isn't a mobility, and says nothing of scattering between other states. It's left out where the dopant mixes them strongly with further levels.", "known_error": "The masses missed our check against measured plasma energies: for 10 pairs of host and dopant, HSE06's median error was 32%, and the meta-GGAs' 19 to 34%. In HSE06, Mo in In₂O₃ got no mass, and counts as a miss. P in Ge was within 1%, Sn in In₂O₃ about 10% too light, C in GaAs 45% too heavy, and Nb in SrTiO₃ 65% too light. Two labs' masses for Al in ZnO themselves differ by a factor of 1.8. The rise of the absorption edge, or of the Fermi level over the valence edge, missed our check: for 10 donors in oxides and GaN, HSE06's was always above the measured one, by a median of 0.24 eV, or 82%, and the meta-GGAs' by 0.23 to 0.29 eV. It had the right order in 39 of the 41 pairs of one lab's samples that differ by over 0.05 eV. The gap's narrowing by carriers missed our check: for Si in β-Ga₂O₃ and Zn in GaAs, HSE06 gave only about 12% of that inferred from measurements, and the meta-GGAs about 5%. In our tests on F in ZnO and Al in Si, a cutoff of 620 eV with finer grids moved the meta-GGAs' change of gap, Fermi level and mass by at most 1%. For Al in 54 atoms of Si, a finer k-mesh moved HSE06's by 3%, 1% and under 1%. The array's shape matters. For 147 dopants in two shapes of cell, scaled to one concentration, r²SCAN's change of gap differed by a median of 0.012 eV (28% of it), and for one in ten by over 0.04 eV, or more than its own size. Between two shapes of cell, for 120 donors and acceptors in r²SCAN, the dopant's effect on the Fermi level differed by a median of 0.006 eV (2% of its depth), and for one in ten by over 0.04 eV (9%). Its effect on the mass differed by under 4% of the mass for nine in ten.", "HSE06, a screened hybrid": {"k_mesh": "2×2×2, shifted off Γ", "spin": "It was run without spin.", "outcome": "Each dopant gives 1 free electron to the host's conduction band, or 1.4×10²¹ cm⁻³.", "undoped_gap_eV": 2.995, "gap_change_eV": -0.02, "conduction_edge": {"shift_eV": -0.156, "weight_kept_percent": 97, "on_the_dopant_percent": 0.9}, "valence_edge": {"shift_eV": -0.136, "weight_kept_percent": 79, "on_the_dopant_percent": 7.0}, "free_electrons": {"with_the_dopant": {"fermi_level_above_the_conduction_edge_eV": 1.373, "fermi_level_above_the_valence_edge_eV": 4.348, "absorption_edge's_rise_eV": 1.362, "optical_mass_in_electron_masses": 0.44, "unscreened_plasma_energy_eV": 2.07}, "undoped_in_a_uniform_background": {"gap_change_eV": -0.13, "fermi_level_above_the_conduction_edge_eV": 1.374, "absorption_edge's_rise_eV": 1.253, "optical_mass_in_electron_masses": 0.441, "unscreened_plasma_energy_eV": 2.06}, "undoped_with_rigid_bands": {"fermi_level_above_the_conduction_edge_eV": 1.329, "absorption_edge's_rise_eV": 1.338, "optical_mass_in_electron_masses": 0.453, "optical_mass_by_axis": {"across c": 0.424, "along c": 0.526}, "unscreened_plasma_energy_eV": 2.04, "states_at_the_fermi_level_per_eV_cm3": 2e+21}}, "band_at_the_fermi_surface": {"slope_over_the_undoped_band's": 1.03, "with_only_the_seven_nearest_put_down_to_the_array": 1.03, "with_the_array's_own_slowing": 1.02, "weight_kept_percent": 96, "on_the_dopant_percent": 1.2, "mostly_in_its_shell": "p", "on_the_replaced_atom_when_undoped_percent": 1.2}, "scattering_potential_for_electrons_eV_ang3": 28.0}, "r²SCAN, a meta-GGA": {"k_mesh": "5×5×5, through Γ", "spin": "It was run without spin.", "outcome": "Each dopant gives 1 free electron to the host's conduction band, or 1.4×10²¹ cm⁻³.", "undoped_gap_eV": 1.749, "gap_change_eV": 0.147, "conduction_edge": {"shift_eV": -0.016, "weight_kept_percent": 97, "on_the_dopant_percent": 0.8}, "valence_edge": {"shift_eV": -0.164, "weight_kept_percent": 83, "on_the_dopant_percent": 3.4}, "free_electrons": {"with_the_dopant": {"fermi_level_above_the_conduction_edge_eV": 1.338, "fermi_level_above_the_valence_edge_eV": 3.234, "absorption_edge's_rise_eV": 1.494, "optical_mass_in_electron_masses": 0.463, "unscreened_plasma_energy_eV": 2.02}, "undoped_in_a_uniform_background": {"gap_change_eV": -0.002, "fermi_level_above_the_conduction_edge_eV": 1.344, "absorption_edge's_rise_eV": 1.351, "optical_mass_in_electron_masses": 0.463, "unscreened_plasma_energy_eV": 2.01}, "undoped_with_rigid_bands": {"fermi_level_above_the_conduction_edge_eV": 1.338, "absorption_edge's_rise_eV": 1.346, "optical_mass_in_electron_masses": 0.464, "optical_mass_by_axis": {"across c": 0.444, "along c": 0.512}, "unscreened_plasma_energy_eV": 2.01, "states_at_the_fermi_level_per_eV_cm3": 2.1e+21}}, "band_at_the_fermi_surface": {"slope_over_the_undoped_band's": 1.0, "with_only_the_seven_nearest_put_down_to_the_array": 1.0, "with_the_array's_own_slowing": 0.99, "weight_kept_percent": 96, "on_the_dopant_percent": 1.2, "mostly_in_its_shell": "p", "on_the_replaced_atom_when_undoped_percent": 1.2}, "scattering_potential_for_electrons_eV_ang3": 24.0}, "TASK, a meta-GGA made for band gaps": {"k_mesh": "5×5×5, through Γ", "spin": "It was run without spin.", "outcome": "Each dopant gives 1 free electron to the host's conduction band, or 1.4×10²¹ cm⁻³.", "undoped_gap_eV": 2.672, "gap_change_eV": 0.105, "conduction_edge": {"shift_eV": -0.076, "weight_kept_percent": 97, "on_the_dopant_percent": 0.8}, "valence_edge": {"shift_eV": -0.181, "weight_kept_percent": 83, "on_the_dopant_percent": 2.6}, "free_electrons": {"with_the_dopant": {"fermi_level_above_the_conduction_edge_eV": 1.258, "fermi_level_above_the_valence_edge_eV": 4.035, "absorption_edge's_rise_eV": 1.374, "optical_mass_in_electron_masses": 0.469, "unscreened_plasma_energy_eV": 2.0}, "undoped_in_a_uniform_background": {"gap_change_eV": -0.034, "fermi_level_above_the_conduction_edge_eV": 1.262, "absorption_edge's_rise_eV": 1.239, "optical_mass_in_electron_masses": 0.47, "unscreened_plasma_energy_eV": 2.0}, "undoped_with_rigid_bands": {"fermi_level_above_the_conduction_edge_eV": 1.249, "absorption_edge's_rise_eV": 1.26, "optical_mass_in_electron_masses": 0.474, "optical_mass_by_axis": {"across c": 0.443, "along c": 0.549}, "unscreened_plasma_energy_eV": 1.99, "states_at_the_fermi_level_per_eV_cm3": 2.1e+21}}, "band_at_the_fermi_surface": {"slope_over_the_undoped_band's": 1.01, "with_only_the_seven_nearest_put_down_to_the_array": 1.01, "with_the_array's_own_slowing": 1.0, "weight_kept_percent": 96, "on_the_dopant_percent": 1.0, "mostly_in_its_shell": "p", "on_the_replaced_atom_when_undoped_percent": 1.1}, "scattering_potential_for_electrons_eV_ang3": 33.0}, "LAK, a meta-GGA made for gaps and bonding": {"k_mesh": "5×5×5, through Γ", "spin": "It was run without spin.", "outcome": "Each dopant gives 1 free electron to the host's conduction band, or 1.4×10²¹ cm⁻³.", "undoped_gap_eV": 1.981, "gap_change_eV": 0.179, "conduction_edge": {"shift_eV": 0.006, "weight_kept_percent": 97, "on_the_dopant_percent": 0.8}, "valence_edge": {"shift_eV": -0.173, "weight_kept_percent": 83, "on_the_dopant_percent": 2.8}, "free_electrons": {"with_the_dopant": {"fermi_level_above_the_conduction_edge_eV": 1.303, "fermi_level_above_the_valence_edge_eV": 3.464, "absorption_edge's_rise_eV": 1.491, "optical_mass_in_electron_masses": 0.463, "unscreened_plasma_energy_eV": 2.01}, "undoped_in_a_uniform_background": {"gap_change_eV": 0.017, "fermi_level_above_the_conduction_edge_eV": 1.312, "absorption_edge's_rise_eV": 1.337, "optical_mass_in_electron_masses": 0.463, "unscreened_plasma_energy_eV": 2.02}, "undoped_with_rigid_bands": {"fermi_level_above_the_conduction_edge_eV": 1.309, "absorption_edge's_rise_eV": 1.317, "optical_mass_in_electron_masses": 0.464, "optical_mass_by_axis": {"across c": 0.443, "along c": 0.511}, "unscreened_plasma_energy_eV": 2.01, "states_at_the_fermi_level_per_eV_cm3": 2.1e+21}}, "band_at_the_fermi_surface": {"slope_over_the_undoped_band's": 1.0, "with_only_the_seven_nearest_put_down_to_the_array": 1.0, "with_the_array's_own_slowing": 0.99, "weight_kept_percent": 96, "on_the_dopant_percent": 1.1, "mostly_in_its_shell": "p", "on_the_replaced_atom_when_undoped_percent": 1.2}, "scattering_potential_for_electrons_eV_ang3": 25.0}, "agreement": "The methods agree on the number of free carriers. At the undoped lattice the gap narrows in HSE06, and widens in r²SCAN, TASK and LAK. Against the rigid bands', the optical mass changes by no more than 8% in HSE06, r²SCAN, TASK and LAK."}, "run_times": ["PBEsol relaxation of a doped cell in VASP, 9 runs (63 atoms): 217 to 525 s each on 8 vCPUs (AMD EPYC, Intel Xeon).", "r²SCAN relaxation of a doped cell in VASP, 3 runs (63 atoms): 3,471 to 5,453 s each on 32 vCPUs (AMD EPYC, Intel Xeon).", "r²SCAN bands of the doped cell in VASP (63 atoms): 2,038 s on 32 vCPUs (Intel Xeon).", "r²SCAN stress of the doped cell in VASP (63 atoms): 4,738 s on 32 vCPUs (Intel Xeon).", "r²SCAN stress of the undoped cell in VASP (63 atoms): 3,792 s on 32 vCPUs (AMD EPYC).", "r²SCAN bands of the undoped cell in VASP (63 atoms): 2,263 s on 32 vCPUs (AMD EPYC).", "r²SCAN bands of the undoped cell with carriers in a uniform background in VASP (63 atoms): 2,370 s on 32 vCPUs (AMD EPYC).", "TASK bands of the doped cell in VASP (63 atoms): 3,982 s on 32 vCPUs (Intel Xeon).", "TASK bands of the undoped cell in VASP (63 atoms): 4,301 s on 32 vCPUs (AMD EPYC).", "TASK bands of the undoped cell with carriers in a uniform background in VASP (63 atoms): 6,111 s on 32 vCPUs (AMD EPYC).", "LAK bands of the doped cell in VASP (63 atoms): 2,320 s on 32 vCPUs (AMD EPYC).", "LAK bands of the undoped cell in VASP (63 atoms): 1,437 s on 32 vCPUs (Intel Xeon).", "LAK bands of the undoped cell with carriers in a uniform background in VASP (63 atoms): 2,678 s on 32 vCPUs (AMD EPYC).", "HSE06 bands of the doped cell in VASP (63 atoms): 8,096 s on 32 vCPUs (AMD EPYC).", "HSE06 bands of the undoped cell in VASP (63 atoms): 5,249 s on 32 vCPUs (AMD EPYC).", "HSE06 bands of the undoped cell with carriers in a uniform background in VASP (63 atoms): 11,354 s on 32 vCPUs (Intel Xeon)."]}